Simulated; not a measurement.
{"formula": "YPd4Ag", "space_group": "F-43m", "property": "Bader charges", "method": {"name": "r²SCAN, with Bader's analysis of the density", "program": "our DFT code", "known_error": "In our tests on over 100 crystals, our DFT code's and VASP's mean charges of an element differed by 0.01 e in the median, and by about 0.3 e at most, in perchlorates, where our DFT code's match a calculation with all the electrons."}, "notes": ["A Bader charge is not an oxidation state: in a salt it's usually smaller, and in an alloy it also counts how the atoms share the space.", "Our own script averages the atoms' charges, and gives any maximum of the density on a bond between two like atoms of a non-metal or metalloid to those atoms.", "Electrons between the atoms, as in an electride, count as an atom's unless the density has a maximum there."], "structure": {"cell": {"a": 7.484}, "sites": [["Y", "4a", 0, 0, 0], ["Pd", "16e", 0.6246, 0.6246, 0.6246], ["Ag", "4c", 0.25, 0.25, 0.25]], "relaxed_in": "r²SCAN", "starting_structure": "a calculated one from the Alexandria database"}, "values": {"mean_charges_e": {"Y": 1.83, "Pd": -0.43, "Ag": -0.1}, "mean_basin_volumes_Å3": {"Y": 14.7, "Pd": 17.7, "Ag": 19.3}}, "ground_state": {"method": "r²SCAN", "program": "our DFT code", "energy_above_hull_meV_per_atom": 56, "magnetic_order": "none"}, "run_times": {"this_property": ["Our DFT code, r²SCAN single point with Bader charges (6 atoms, 1,024 k-points): 9 s on 4 vCPUs (AMD EPYC)."]}}